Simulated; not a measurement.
{"material": "amorphous Ge₂₉Sb₂₀Se₅₁", "family": "selector and phase-change alloys", "design": {"base": "Se", "second": "Sb", "second_percent": 20, "third": "Ge", "third_percent": 29, "fourth": null, "fourth_percent": 0}, "nominal_atomic_percent": {"Ge": 29.0, "Sb": 20.0, "Se": 51.0}, "method": "One cell of this glass, which learned potentials quenched from the melt and DFT then relaxed. One cell's values scatter about the glass's. The melts were cooled under a load, which was chosen to bring six trial glasses near their measured densities. So fast a quench leaves more disorder than a real glass has, and the composition may really crystallise or unmix. VASP then calculated the cells in r²SCAN+rVV10 at one k-point, without spin. A cell counts as relaxed if no force is over 0.15 eV/Å. A learned potential proposes how the ions follow a strain or a field, and directions in which it slides are pinned. That can leave one cell's modulus a fifth too high. The moduli are Voigt's averages, an upper bound. Neighbours are counted within 0.4 Å of the sum of their covalent radii but not across four-membered rings, and their means are over the atoms. The mean bond length averages each kind of bond's median. The formation energy is from the elements' crystals and molecules, whose runs had their own cutoff and k-meshes, with no correction. The electrons' responses are plain r²SCAN's. The spectrum is of independent electrons on a finer mesh, with the empty bands raised by HSE06's shift. Tauc's line is fitted where α is 100,000 to 400,000 per cm. The index is at 1550 nm, from that spectrum alone. The index leaves out the defects' absorption, below the Tauc gap or under 0.25 eV in r²SCAN. A nearly gapless cell's index can be a fifth from the others'.", "check_against_measurements": {"summary": "Against measurements on chalcogenide films and glasses, this method's mean error, and its root-mean-square error in a change, were: density 3% low and 4% (32 cases, and 1 with no value); Young's modulus 14% low and 20% (32 cases); index 7% high and 11% (18 cases); dielectric constant κ 4% high and 24% (8 cases, and 2 with no value); Tauc gap 22% low and 29% (27 cases). Over amorphous materials of all sorts, they were 1% high and 2% for 50 bond lengths, and 1% high and 13% for 53 coordination numbers. Between like materials the Tauc gap did no better than predicting no change. There were too few cases to judge dielectric constant κ. No formation energy or thermal conductivity was compared.", "properties": {"density": {"bar": "met", "least_change_taken_as_resolved": "10%"}, "Young's modulus": {"bar": "missed, with an error in a change of 20%, against a bar of 13% and 44% for predicting no change", "least_change_taken_as_resolved": "22%"}, "refractive index": {"bar": "missed, with an error in a change of 11%, against a bar of 3.5% and 22% for predicting no change", "least_change_taken_as_resolved": "13%"}, "mean bond length": {"bar": "missed, with an error in a change of 2.7% among films, against a bar of 2% and 22% for predicting no change", "least_change_taken_as_resolved": "4%"}, "mean coordination number": {"bar": "missed, with an error in a change of 13% (15% among films), against a bar of 10% and 69% for predicting no change", "least_change_taken_as_resolved": "17%"}}, "failed": {"Tauc gap, between like materials": "an error in a change of 29%, against a bar of 9% and 24% for predicting no change"}}, "atoms_in_the_cell": {"Ge": 29, "Sb": 20, "Se": 51}, "density_g_per_cm3": 4.954, "youngs_modulus_gpa": 24.273, "mean_coordination": 2.86, "mean_bond_length_angstrom": 2.536, "formation_energy_ev_per_atom": -0.119, "bulk_modulus_gpa": 20.119, "shear_modulus_gpa": 9.344, "failures": [], "structure_from_the_learned_potential": {"cubic_cell_side_angstrom": 14.136, "positions_angstrom": {"Ge": [[10.778, 9.924, 9.843], [1.279, 5.135, 3.966], [13.049, 7.991, 14.097], [7.21, 4.933, 12.041], [3.606, 11.788, 10.028], [4.182, 11.384, 1.706], [4.146, 2.362, 13.697], [9.794, 0.934, 0.75], [12.069, 7.856, 9.725], [7.259, 11.118, 3.574], [13.248, 7.664, 7.624], [2.24, 8.865, 8.757], [7.194, 1.99, 9.491], [1.328, 0.411, 8.9], [8.063, 1.749, 13.246], [9.825, 6.477, 7.209], [5.822, 10.6, 10.261], [9.968, 12.711, 1.458], [7.496, 7.56, 2.558], [4.042, 2.799, 7.07], [6.006, 5.279, 0.22], [0.79, 10.784, 3.185], [9.341, 2.909, 8.584], [11.49, 10.85, 0.809], [8.057, 3.641, 5.738], [0.992, 7.258, 2.687], [4.906, 4.926, 4.087], [12.721, 5.4, 11.818], [3.524, 13.407, 4.706]], "Sb": [[5.636, 7.941, 10.964], [3.032, 13.165, 12.26], [4.91, 6.91, 8.368], [12.043, 13.311, 11.951], [0.311, 5.26, 7.412], [4.593, 9.572, 13.903], [9.55, 10.242, 7.484], [5.951, 12.556, 6.909], [2.349, 0.69, 0.791], [11.439, 13.596, 8.177], [9.109, 10.037, 11.972], [13.28, 14.101, 2.126], [10.791, 5.481, 9.83], [12.268, 10.22, 3.317], [4.639, 13.963, 2.209], [7.786, 11.973, 9.052], [1.697, 2.646, 3.071], [6.986, 0.098, 11.412], [1.187, 4.668, 14.134], [10.508, 4.392, 2.601]], "Se": [[10.359, 8.946, 14.042], [2.522, 12.633, 8.058], [6.185, 2.951, 4.459], [2.589, 1.531, 5.345], [11.216, 13.134, 3.552], [4.459, 1.146, 11.58], [9.216, 3.594, 12.283], [9.391, 1.811, 6.358], [1.691, 7.275, 0.359], [7.86, 12.83, 5.124], [3.642, 4.545, 12.873], [10.767, 1.059, 10.011], [8.069, 8.143, 7.467], [9.543, 12.564, 12.45], [13.207, 11.406, 13.425], [12.756, 7.634, 2.671], [2.463, 6.594, 9.41], [5.002, 10.366, 3.776], [5.933, 7.034, 4.287], [2.273, 9.959, 10.856], [6.769, 8.268, 0.366], [8.071, 6.942, 10.978], [1.093, 12.727, 4.482], [0.457, 9.606, 7.406], [5.793, 3.792, 10.387], [6.349, 2.624, 0.617], [11.496, 8.11, 6.114], [0.821, 0.099, 11.237], [7.663, 12.076, 1.446], [3.872, 4.435, 2.09], [13.651, 0.505, 7.342], [1.827, 11.168, 1.09], [13.273, 2.069, 3.562], [9.284, 2.124, 2.765], [9.363, 5.397, 4.763], [12.027, 1.304, 0.04], [13.756, 7.605, 11.403], [2.325, 2.553, 8.867], [8.776, 9.236, 3.722], [13.339, 4.966, 5.056], [7.515, 4.786, 7.659], [8.655, 5.846, 1.292], [4.185, 9.271, 7.453], [12.404, 5.574, 0.064], [12.497, 11.643, 9.771], [5.838, 11.452, 12.587], [3.053, 5.401, 5.604], [1.984, 8.889, 4.064], [5.576, 0.849, 7.941], [0.449, 3.934, 11.762], [12.597, 3.986, 8.672]]}}, "structure_relaxed_by_dft": {"cubic_cell_side_angstrom": 14.214, "positions_angstrom": {"Ge": [[10.785, 9.993, 9.962], [1.46, 5.094, 4.139], [13.355, 7.993, 0.006], [7.142, 4.983, 12.009], [3.62, 11.959, 10.068], [4.189, 11.6, 1.725], [4.236, 2.363, 13.657], [9.813, 0.862, 0.632], [12.128, 7.947, 9.979], [7.327, 11.208, 3.497], [13.185, 7.599, 7.831], [2.202, 8.918, 8.773], [7.159, 2.168, 9.297], [1.316, 0.34, 9.047], [8.091, 1.759, 13.231], [9.663, 6.816, 7.787], [5.844, 10.732, 10.226], [10.012, 12.701, 1.269], [7.52, 7.602, 2.531], [3.979, 2.698, 7.161], [5.916, 5.271, 0.216], [0.806, 10.775, 3.244], [9.521, 2.831, 8.583], [11.519, 10.785, 0.781], [8.385, 3.661, 5.599], [1.073, 7.214, 2.795], [5.058, 5.1, 4.203], [12.905, 5.372, 11.901], [3.338, 13.379, 4.821]], "Sb": [[5.622, 8.122, 11.009], [3.033, 13.19, 12.448], [4.968, 7.028, 8.42], [12.138, 13.356, 12.043], [0.178, 5.189, 7.68], [4.597, 9.885, 13.899], [9.653, 10.424, 7.537], [6.044, 12.579, 6.854], [2.346, 0.887, 0.57], [11.449, 13.578, 8.233], [9.083, 10.044, 12.089], [13.412, 0.028, 2.017], [10.715, 5.718, 10.119], [12.381, 10.218, 3.311], [4.403, 14.168, 2.333], [7.864, 12.116, 9.047], [1.903, 2.55, 3.325], [7.084, 0.257, 11.229], [1.259, 4.642, 0.07], [10.412, 4.134, 2.274]], "Se": [[10.421, 8.886, 14.03], [2.449, 12.697, 8.056], [6.32, 3.073, 4.537], [2.363, 1.363, 5.713], [11.388, 13.189, 3.355], [4.55, 1.046, 11.604], [9.214, 3.665, 12.339], [9.42, 1.668, 6.383], [1.739, 7.31, 0.407], [7.993, 12.853, 5.103], [3.718, 4.563, 12.938], [10.42, 0.852, 10.028], [7.965, 8.504, 7.541], [9.65, 12.545, 12.543], [13.286, 11.569, 13.593], [12.905, 7.638, 2.739], [2.545, 6.646, 9.431], [5.075, 10.458, 3.706], [6.341, 7.065, 4.524], [2.282, 10.073, 10.85], [6.5, 8.193, 0.404], [8.061, 7.098, 11.038], [0.897, 12.733, 4.556], [0.327, 9.531, 7.45], [5.764, 3.958, 10.193], [6.382, 2.576, 0.57], [11.37, 7.791, 6.266], [0.834, 0.029, 11.383], [7.664, 12.215, 1.385], [4.028, 4.824, 2.158], [13.607, 0.721, 7.695], [1.855, 11.135, 1.144], [13.51, 2.17, 3.456], [9.202, 1.909, 2.699], [9.96, 5.1, 4.594], [12.065, 1.391, 0.022], [13.981, 7.614, 11.454], [2.4, 2.443, 9.074], [8.839, 9.322, 3.611], [13.563, 5.092, 5.222], [7.899, 5.046, 7.438], [8.572, 5.849, 1.222], [4.103, 9.3, 7.395], [12.672, 5.585, 0.109], [12.557, 11.704, 9.876], [5.996, 11.62, 12.56], [3.217, 5.479, 5.765], [2.037, 8.911, 4.142], [5.519, 0.733, 7.929], [0.627, 3.951, 11.887], [12.185, 4.125, 8.624]]}}, "run_times": ["melt and quench on a learned NEP in LAMMPS, and an anneal on PET-MAD-S 1.6, 6 runs (100 atoms): 732 to 831 s each on 4 vCPUs (Intel Xeon).", "r²SCAN+rVV10 relaxation in VASP, 6 runs (100 atoms): 539 to 1,952 s each on 16 vCPUs (AMD EPYC, Intel Xeon).", "r²SCAN response to a field in VASP, 4 runs (100 atoms): 1,184 to 2,328 s each on 16 vCPUs (AMD EPYC, Intel Xeon).", "r²SCAN+rVV10 force constants in VASP, 4 runs (100 atoms): 386 to 722 s each on 16 vCPUs (AMD EPYC, Intel Xeon).", "r²SCAN+rVV10 elastic constants in VASP, 6 runs (100 atoms): 698 to 1,318 s each on 16 vCPUs (AMD EPYC, Intel Xeon).", "HSE06 levels in VASP, 4 runs (100 atoms): 155 to 222 s each on 16 vCPUs (AMD EPYC, Intel Xeon).", "r²SCAN optical spectrum in VASP, 4 runs (100 atoms): 386 to 682 s each on 16 vCPUs (AMD EPYC, Intel Xeon)."]}